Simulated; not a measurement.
{"formula": "Co6GeSi", "space_group": "P4/mmm", "property": "plasma frequency and Fermi velocity", "method": {"name": "r²SCAN", "program": "The DFT code and BoltzTraP2 26.3.1", "known_error": "In our tests on 28 metals, its plasma frequencies missed the measured ones by 13% in the median and were mostly too high, most of all in the magnets Fe and FeSn, at 1.7 and 2.6 times the measured."}, "notes": ["BoltzTraP2 interpolated the bands from 1326 irreducible k-points. The sums over the Fermi surface are at 300 K, without spin–orbit coupling. The plasma frequency is Drude's, unscreened. All electrons are taken to have one mean free path λ, which isn't calculated. Correlations that make electrons heavier are left out.", "These are the figures of the magnetic order that is given, and can change much with that order.", "The remaining notes are on the crystal's structure and ground state.", "r²SCAN puts the magnetic metals Cr, Fe and Co too low in energy beside many of their compounds, so one that has been made can seem unstable, most of all where that element is among its competing phases.", "r²SCAN can give a metal moments that are too large, or that the real one lacks, and can choose the wrong order."], "caution": "The crystal's structure or ground state is in some doubt; see the notes after the results.", "values": {"plasma_frequency_eV": 5.69, "rms_fermi_velocity_1e5_m_per_s": 4.88, "resistivity_times_mean_free_path_1e-16_ohm_m2": 9.33, "lowest_plasma_frequency_eV": 5.67, "highest_plasma_frequency_eV": 5.72, "resistivity_times_mean_free_path_along_best_axis_1e-16_ohm_m2": 8.89, "resistivity_times_mean_free_path_along_worst_axis_1e-16_ohm_m2": 9.57, "spin_polarisation_of_current_percent": 62}, "structure": {"cell": {"a": 3.949, "c": 5.741}, "sites": [["Co", "1a", 0, 0, 0], ["Co", "1b", 0, 0, 0.5], ["Co", "4i", 0, 0.5, 0.2598], ["Ge", "1c", 0.5, 0.5, 0], ["Si", "1d", 0.5, 0.5, 0.5]], "relaxed_in": "r²SCAN", "starting_structure": "a guess, made by putting other elements into another crystal's structure, and relaxing or resizing it with learned potentials"}, "ground_state": {"method": "r²SCAN", "program": "dft", "energy_above_hull_meV_per_atom": 40, "magnetic_order": "ferromagnetic"}, "notes_on_the_results": {"notes": ["The plasma frequency is 5.67 eV in the ab plane and 5.72 along c, with a root mean square of 5.69.", "The resistivity times λ is 9.57 × 10⁻¹⁶ Ω m² in the ab plane and 8.89 along c, with a harmonic mean of 9.33.", "The mean plasma frequency is 5.12 eV for the majority spin and 2.48 eV for the minority spin, which add in squares. In these sums the two spins have 0.14 and 0.44 states per eV and atom, with root-mean-square velocities of 8.87 and 2.45 × 10⁵ m/s. With one relaxation time, the current's spin polarisation is 62%, in favour of the majority spin.", "The remaining notes are on the crystal's structure and ground state.", "The crystal's relaxation moved far from the starting structure."]}, "run_times": {"this_property": ["r²SCAN single point with band energies, 9 runs (8 atoms, 972 k-points, spin-polarised): from 12 s (bands at 220 k-points) to 24 s (bands at 540 k-points) on 16 vCPUs (AMD EPYC), summing to 2.7 min.", "BoltzTraP2, band interpolation and Boltzmann transport, 4 runs (8 atoms): from 33 s (16 bands, 540 irreducible k-points) to 55 s (16 bands, 1,326 irreducible k-points) on 4 vCPUs (AMD EPYC), summing to 2.8 min.", "Together these used 55 vCPU-minutes."]}}